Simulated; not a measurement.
{"formula": "Ta2MoSe6", "space_group": "C2/m", "property": "Bader charges", "method": {"name": "r²SCAN+rVV10, with Bader's analysis of the density", "program": "our DFT code", "known_error": "In our tests on over 100 crystals, our DFT code's and VASP's mean charges of an element differed by 0.01 e in the median, and by about 0.3 e at most, in perchlorates, where our DFT code's match a calculation with all the electrons."}, "notes": ["Sites are numbered by element in the order of the structure's list, and are given only where an element's atoms differ by 0.05 e or more.", "A Bader charge is not an oxidation state: in a salt it's usually smaller, and in an alloy it also counts how the atoms share the space.", "Our own script averages the atoms' charges, and gives any maximum of the density on a bond between two like atoms of a non-metal or metalloid to those atoms.", "Electrons between the atoms, as in an electride, count as an atom's unless the density has a maximum there.", "The values leave out spin–orbit coupling."], "values": {"mean_charges_e": {"Ta": 1.76, "Mo": 0.89, "Se": -0.73}, "charges_of_unlike_sites_e": {"Se1": -0.73, "Se2": -0.81, "Se3": -0.66}, "mean_basin_volumes_Å3": {"Ta": 13.0, "Mo": 14.6, "Se": 26.3}}, "structure": {"cell": {"a": 16.447, "b": 3.451, "c": 7.513, "beta": 111.26}, "sites": [["Ta", "4i", 0.3527, 0, 0.7082], ["Mo", "2a", 0, 0, 0], ["Se", "4i", 0.1681, 0, 0.0647], ["Se", "4i", 0.1734, 0, 0.567], ["Se", "4i", 0.4912, 0, 0.2504]], "relaxed_in": "r²SCAN+rVV10", "starting_structure": "a calculated one from the Alexandria database"}, "ground_state": {"method": "r²SCAN+rVV10", "program": "our DFT code", "energy_above_hull_meV_per_atom": 50, "magnetic_order": "none"}, "run_times": {"this_property": ["Our DFT code, r²SCAN+rVV10 single point with Bader charges (9 atoms, 450 k-points): 17 s on 16 vCPUs (AMD EPYC)."]}}